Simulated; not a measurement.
{"material": "amorphous Si₇Ge₅Te₆₁Se₂₇", "family": "selector and phase-change alloys", "design": {"base": "Te", "second": "Se", "second_percent": 27, "third": "Si", "third_percent": 7, "fourth": "Ge", "fourth_percent": 5}, "nominal_atomic_percent": {"Ge": 5.0, "Se": 27.0, "Si": 7.0, "Te": 61.0}, "method": "One cell of this glass, which learned potentials quenched from the melt and DFT then relaxed. One cell's values scatter about the glass's. The melts were cooled under a load, which was chosen to bring six trial glasses near their measured densities. So fast a quench leaves more disorder than a real glass has, and the composition may really crystallise or unmix. VASP then calculated the cells in r²SCAN+rVV10 at one k-point, without spin. A learned potential proposes how the ions follow a strain or a field, and directions in which it slides are pinned. That can leave one cell's modulus a fifth too high. The moduli are Voigt's averages, an upper bound. Neighbours are counted within 0.4 Å of the sum of their covalent radii but not across four-membered rings, and their means are over the atoms. The mean bond length averages each kind of bond's median. The formation energy is from the elements' crystals and molecules, with no correction. The electrons' responses are plain r²SCAN's. The spectrum is of independent electrons on a finer mesh, with the empty bands raised by HSE06's shift. Tauc's line is fitted where α is 100,000 to 400,000 per cm. The index is at 1550 nm, from that spectrum alone. The index leaves out the defects' absorption, below the Tauc gap or under 0.25 eV in r²SCAN. A nearly gapless cell's index can be a fifth from the others'.", "check_against_measurements": {"summary": "Against measurements on chalcogenide films and glasses, this method's mean error, and its root-mean-square error in a change, were: density 3% low and 4% (32 cases, and 1 with no value); Young's modulus 14% low and 20% (32 cases); index 7% high and 11% (18 cases); dielectric constant κ 4% high and 24% (8 cases, and 2 with no value); Tauc gap 22% low and 29% (27 cases). Over amorphous materials of all sorts, they were 1% high and 2% for 50 bond lengths, and 1% high and 13% for 53 coordination numbers. Between like materials the Tauc gap did no better than predicting no change. There were too few cases to judge dielectric constant κ. No formation energy or thermal conductivity was compared.", "properties": {"density": {"bar": "met", "least_change_taken_as_resolved": "10%"}, "Young's modulus": {"bar": "missed, with an error in a change of 20%, against a bar of 13% and 44% for predicting no change", "least_change_taken_as_resolved": "22%"}, "refractive index": {"bar": "missed, with an error in a change of 11%, against a bar of 3.5% and 22% for predicting no change", "least_change_taken_as_resolved": "13%"}, "mean bond length": {"bar": "missed, with an error in a change of 2.7% among films, against a bar of 2% and 22% for predicting no change", "least_change_taken_as_resolved": "4%"}, "mean coordination number": {"bar": "missed, with an error in a change of 13% (15% among films), against a bar of 10% and 69% for predicting no change", "least_change_taken_as_resolved": "17%"}}, "failed": {"Tauc gap, between like materials": "an error in a change of 29%, against a bar of 9% and 24% for predicting no change"}}, "atoms_in_the_cell": {"Ge": 5, "Se": 27, "Si": 7, "Te": 61}, "density_g_per_cm3": 5.031, "youngs_modulus_gpa": 15.492, "mean_coordination": 2.46, "mean_bond_length_angstrom": 2.632, "formation_energy_ev_per_atom": -0.028, "refractive_index": 4.096, "tauc_gap_ev": 0.663, "bulk_modulus_gpa": 13.199, "shear_modulus_gpa": 5.938, "hse06_gap_between_levels_at_gamma_ev": 0.825, "failures": ["It gave no response to a field. Its ε∞ was very uneven or far too large, as a level in the gap can make it, and is left out."], "structure_from_the_learned_potential": {"cubic_cell_side_angstrom": 14.911, "positions_angstrom": {"Ge": [[1.615, 7.989, 11.619], [6.076, 10.624, 7.282], [6.856, 11.341, 4.404], [3.939, 7.932, 1.925], [11.954, 14.127, 13.428]], "Se": [[8.939, 7.342, 4.106], [4.806, 10.575, 5.29], [9.124, 10.744, 14.165], [8.209, 11.158, 6.381], [13.512, 13.179, 11.911], [0.363, 9.969, 11.108], [10.092, 13.687, 11.954], [3.353, 10.227, 2.248], [11.896, 9.967, 4.74], [13.999, 12.787, 4.914], [14.548, 10.409, 1.984], [1.951, 7.918, 13.954], [12.188, 0.941, 9.666], [8.729, 7.558, 11.604], [8.283, 10.808, 10.523], [0.263, 6.153, 10.81], [3.017, 6.584, 7.421], [6.627, 13.611, 3.665], [10.464, 8.455, 8.301], [1.765, 7.078, 2.401], [10.23, 13.216, 4.275], [0.765, 9.371, 5.112], [11.598, 10.11, 11.465], [7.615, 10.293, 2.405], [6.191, 8.496, 8.328], [5.452, 7.161, 3.553], [3.889, 7.944, 10.889]], "Si": [[13.995, 10.612, 4.212], [1.4, 9.271, 2.925], [9.849, 9.121, 10.368], [9.848, 11.431, 12.078], [11.817, 12.163, 5.463], [3.91, 8.268, 8.616], [7.34, 8.03, 2.638]], "Te": [[14.67, 9.272, 8.691], [2.913, 4.202, 0.846], [9.425, 5.031, 3.092], [6.694, 3.562, 4.968], [6.907, 1.792, 12.663], [6.865, 4.452, 0.937], [5.615, 10.906, 14.313], [4.677, 0.844, 11.098], [0.846, 1.975, 8.236], [8.202, 1.367, 8.778], [1.422, 11.178, 13.929], [6.261, 1.848, 2.129], [0.15, 3.615, 1.17], [12.601, 1.557, 2.147], [12.056, 1.837, 13.601], [6.972, 14.148, 10.063], [11.415, 10.509, 0.384], [8.785, 13.646, 0.622], [3.155, 14.357, 5.483], [9.571, 2.213, 5.053], [9.542, 2.894, 14.38], [12.709, 3.113, 8.365], [14.614, 5.014, 13.207], [0.709, 4.511, 4.766], [6.237, 13.675, 14.09], [6.011, 14.564, 5.912], [9.241, 14.73, 6.42], [12.548, 1.596, 4.936], [3.076, 13.689, 2.02], [4.776, 12.182, 8.955], [3.672, 0.058, 14.535], [3.885, 4.052, 5.171], [10.609, 5.881, 12.065], [13.481, 14.22, 8.19], [12.678, 7.415, 9.347], [11.847, 5.673, 5.274], [9.151, 1.255, 1.803], [2.876, 3.1, 12.06], [6.815, 5.078, 7.314], [0.323, 14.516, 2.013], [5.926, 4.337, 13.142], [0.535, 1.786, 5.214], [4.696, 7.642, 14.328], [9.415, 3.734, 10.79], [3.175, 4.743, 9.531], [1.001, 13.66, 12.675], [13.588, 7.283, 14.408], [7.686, 7.354, 0.238], [14.202, 5.834, 6.814], [10.033, 4.087, 8.094], [3.402, 2.464, 2.955], [0.526, 1.908, 11.164], [0.581, 1.138, 14.626], [11.878, 13.185, 1.043], [11.578, 12.208, 7.974], [11.389, 6.05, 0.902], [13.081, 6.764, 2.996], [2.638, 14.613, 8.183], [3.725, 11.247, 12.412], [5.513, 3.191, 8.939], [2.718, 10.396, 7.993]]}}, "structure_relaxed_by_dft": {"cubic_cell_side_angstrom": 15.121, "positions_angstrom": {"Ge": [[1.552, 7.983, 11.794], [6.033, 10.844, 7.411], [6.836, 11.531, 4.483], [3.87, 8.117, 1.906], [12.02, 14.225, 13.633]], "Se": [[8.822, 7.424, 4.279], [4.76, 10.815, 5.408], [9.137, 10.776, 14.23], [8.179, 11.339, 6.474], [13.668, 13.402, 12.123], [0.323, 9.933, 11.176], [10.245, 13.73, 12.054], [3.367, 10.431, 2.241], [12.05, 10.326, 4.643], [14.131, 13.153, 4.85], [14.747, 10.701, 1.931], [1.909, 8.094, 14.142], [12.91, 0.874, 9.835], [8.649, 7.613, 11.749], [8.444, 10.894, 10.536], [0.225, 6.104, 11.1], [3.112, 6.615, 7.564], [6.749, 13.772, 3.583], [10.603, 8.319, 8.507], [1.664, 7.339, 2.408], [10.276, 13.433, 4.351], [0.733, 9.788, 5.101], [11.673, 10.048, 11.639], [7.624, 10.409, 2.508], [6.178, 8.692, 8.469], [5.345, 7.317, 3.573], [3.852, 7.726, 11.012]], "Si": [[14.16, 10.978, 4.137], [1.37, 9.559, 2.917], [9.902, 9.09, 10.518], [9.956, 11.469, 12.164], [11.977, 12.486, 5.46], [3.922, 8.383, 8.793], [7.278, 8.162, 2.738]], "Te": [[14.862, 9.013, 8.833], [3.058, 4.458, 0.929], [8.95, 4.987, 3.585], [6.894, 3.376, 5.102], [7.121, 1.756, 12.838], [6.997, 4.493, 0.951], [5.584, 11.202, 14.381], [4.875, 1.02, 11.187], [1.559, 2.553, 8.336], [8.273, 1.272, 8.893], [1.448, 11.3, 14.036], [6.435, 1.815, 2.173], [0.322, 3.86, 1.266], [12.785, 1.546, 2.306], [12.199, 1.717, 13.861], [7.034, 14.189, 10.101], [11.438, 10.621, 0.217], [8.734, 13.712, 0.462], [3.222, 14.96, 5.007], [9.847, 2.142, 5.212], [9.777, 2.874, 14.889], [12.998, 3.053, 8.464], [0.102, 4.894, 13.5], [0.858, 4.697, 4.75], [6.113, 13.978, 14.332], [6.02, 14.837, 5.775], [9.228, 14.873, 6.449], [12.803, 1.899, 5.13], [3.002, 13.789, 2.286], [4.795, 12.494, 9.044], [3.55, 0.161, 0.035], [4.177, 4.244, 5.074], [10.466, 5.884, 12.294], [13.945, 14.146, 8.414], [12.775, 7.31, 9.609], [12.242, 6.188, 5.547], [9.251, 1.01, 1.851], [3.145, 3.128, 12.355], [7.056, 5.152, 7.303], [15.023, 14.867, 2.109], [6.174, 4.3, 13.293], [0.556, 2.022, 5.204], [4.64, 7.752, 14.555], [9.577, 3.725, 10.902], [3.339, 4.842, 9.549], [0.871, 13.881, 13.058], [13.448, 6.897, 14.417], [7.667, 7.414, 0.371], [14.704, 5.968, 6.872], [10.353, 3.915, 8.219], [3.56, 2.571, 2.926], [0.915, 1.998, 11.08], [0.642, 1.289, 15.077], [11.807, 13.262, 1.004], [11.923, 12.354, 7.991], [12.031, 5.651, 1.265], [13.132, 7.325, 3.24], [3.099, 0.256, 8.109], [3.683, 11.325, 12.439], [5.847, 3.213, 9.005], [2.706, 10.456, 8.187]]}}, "run_times": ["melt and quench on a learned NEP in LAMMPS, and an anneal on PET-MAD-S 1.6, 6 runs (100 atoms): 775 to 831 s each on 4 vCPUs (AMD EPYC).", "r²SCAN+rVV10 relaxation in VASP, 6 runs (100 atoms): 491 to 3,501 s each on 16 vCPUs (AMD EPYC, Intel Xeon).", "r²SCAN response to a field in VASP, with no result, 2 runs: 113 to 9,838 s each on 16 vCPUs (AMD EPYC).", "r²SCAN+rVV10 elastic constants in VASP, 6 runs (100 atoms): 1,067 to 1,916 s each on 16 vCPUs (AMD EPYC, Intel Xeon).", "HSE06 levels in VASP, 4 runs (100 atoms): 156 to 204 s each on 16 vCPUs (AMD EPYC, Intel Xeon).", "r²SCAN optical spectrum in VASP, 4 runs (100 atoms): 441 to 753 s each on 16 vCPUs (AMD EPYC).", "r²SCAN response to a field in VASP, 2 runs (100 atoms): 2,031 to 6,487 s each on 16 vCPUs (AMD EPYC).", "a step, with no result: 345 s on 16 vCPUs (AMD EPYC)."]}